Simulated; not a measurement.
{"formula": "Ca3La2", "space_group": "R-3m", "property": "altermagnetism and spin splitting", "method": {"name": "r²SCAN", "program": "dft", "known_error": "Its classing of a given order agreed with a second analysis for all 137 antiferromagnets in our tests, so it is as sure as the calculated order and structure."}, "caution": "The crystal's structure or ground state is in some doubt; see the notes after the results.", "values": {"is_altermagnet": false}, "structure": {"cell": {"a": 3.875, "c": 48.133}, "sites": [["Ca", "3a", 0, 0, 0], ["Ca", "6c", 0, 0, 0.4014], ["La", "6c", 0, 0, 0.1975]], "relaxed_in": "r²SCAN", "starting_structure": "a calculated one from the Alexandria database"}, "ground_state": {"method": "r²SCAN", "program": "dft", "energy_above_hull_meV_per_atom": 4, "magnetic_order": "antiferromagnetic"}, "notes_on_the_results": {"notes": ["In the calculated order, spins are parallel out to 12.80 Å, and opposed in all of the La–La pairs at 13.27 Å and in none at 13.42 Å. The real crystal's pattern can be another.", "It isn't an altermagnet, since a translation takes one spin's atoms to the other's, which makes the two spins' bands the same at every k-point. None of the orders that were searched is one.", "The remaining notes are on the crystal's structure and ground state.", "Only some starts reach its moments, and DFT often gives such a metal moments that the real one lacks, so this one's may not be real."]}}